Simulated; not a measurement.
{"formula": "Pd15CuIn4", "space_group": "P4/mmm", "property": "plasma frequency and Fermi velocity", "method": {"name": "r²SCAN", "program": "The DFT code and BoltzTraP2 26.3.1", "known_error": "In our tests on 28 metals, its plasma frequencies missed the measured ones by 13% in the median and were mostly too high, most of all in the magnets Fe and FeSn, at 1.7 and 2.6 times the measured."}, "notes": ["BoltzTraP2 interpolated the bands from 7854 irreducible k-points. The sums over the Fermi surface are at 300 K, without spin–orbit coupling. The plasma frequency is Drude's, unscreened. All electrons are taken to have one mean free path λ, which isn't calculated. Correlations that make electrons heavier are left out."], "values": {"plasma_frequency_eV": 4.05, "rms_fermi_velocity_1e5_m_per_s": 3.93, "resistivity_times_mean_free_path_1e-16_ohm_m2": 14.7, "lowest_plasma_frequency_eV": 3.55, "highest_plasma_frequency_eV": 4.29, "resistivity_times_mean_free_path_along_best_axis_1e-16_ohm_m2": 12.8, "resistivity_times_mean_free_path_along_worst_axis_1e-16_ohm_m2": 20.9}, "structure": {"cell": {"a": 3.99, "c": 19.622}, "sites": [["Pd", "1a", 0, 0, 0], ["Pd", "2e", 0, 0.5, 0.5], ["Pd", "2g", 0, 0, 0.1928], ["Pd", "2g", 0, 0, 0.3972], ["Pd", "4i", 0, 0.5, 0.0925], ["Pd", "4i", 0, 0.5, 0.2952], ["Cu", "1c", 0.5, 0.5, 0], ["In", "2h", 0.5, 0.5, 0.1943], ["In", "2h", 0.5, 0.5, 0.3981]], "relaxed_in": "r²SCAN", "starting_structure": "a calculated one from the Alexandria database"}, "ground_state": {"method": "r²SCAN", "program": "dft", "energy_above_hull_meV_per_atom": 33, "magnetic_order": "none"}, "notes_on_the_results": {"notes": ["The plasma frequency is 4.29 eV in the ab plane and 3.55 along c, with a root mean square of 4.05. On their own k-mesh, these sums have 0.64 states per eV and atom at the Fermi level.", "The resistivity times λ is 12.8 × 10⁻¹⁶ Ω m² in the ab plane and 20.9 along c, with a harmonic mean of 14.7."]}, "run_times": {"this_property": ["r²SCAN single point with band energies, 35 runs (20 atoms, 144 k-points): from 23 s (bands at 40 k-points) to 3.3 min (bands at 320 k-points) on 16 vCPUs, summing to 47 min.", "BoltzTraP2, band interpolation and Boltzmann transport, 6 runs (20 atoms): from 6 s (15 bands, 40 irreducible k-points) to 58 s (16 bands, 2,975 irreducible k-points) on 4 vCPUs (AMD EPYC), summing to 1.7 min.", "BoltzTraP2, band interpolation and Boltzmann transport (20 atoms, 16 bands, 7,854 irreducible k-points): 6.2 min on 32 vCPUs (AMD EPYC).", "Together these used 16 vCPU-hours."]}}